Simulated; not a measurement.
{"formula": "HfRu2Zn", "space_group": "P4/mmm", "property": "electric field gradients and quadrupole couplings", "method": {"name": "r²SCAN", "program": "dft", "known_error": "In our tests on 74 crystals, none a known magnet or with a U, 83 quadrupole couplings lay typically 10% from the measured ones, but small ones can be far off, and in four salts with nearly degenerate d orbitals Fe's Mössbauer splittings were mostly 1.6 to 3 times too large."}, "notes": ["The gradients are for atoms at rest. Vzz is the tensor's principal value of largest size. A coupling is the size of eQVzz/h, for the isotope's tabulated quadrupole moment Q (Stone, IAEA, INDC(NDS)-0833, 2021).", "Spin–orbit coupling is left out, which can move the gradients at and beside Hf. In our tests it moved some heavy elements' by next to nothing, and Bi's in Bi₂Se₃ by over half.", "The gradients are those of the magnetic state, whose order, uneven filling of the orbitals or slight distortion can give a site a gradient or an asymmetry that the structure's symmetry forbids. Where it makes a site's atoms differ, the largest is given. An NQR line leaves out the hyperfine field of that order, which would split it.", "The remaining notes are on the crystal's structure and ground state.", "The magnetic orders were compared without spin–orbit coupling, which is strong on Ru, and can change which is lowest."], "caution": "Some of these results are doubtful; see the notes after them.", "structure": {"cell": {"a": 4.315, "c": 3.236}, "sites": [["Hf", "1a", 0, 0, 0], ["Ru", "2e", 0, 0.5, 0.5], ["Zn", "1c", 0.5, 0.5, 0]], "relaxed_in": "r²SCAN", "starting_structure": "a calculated one from the Alexandria database"}, "values": {"sites": {"Hf": {"Vzz_1e21_V_per_m2": -1.9, "asymmetry": 0.0, "isotope": "177Hf", "quadrupole_coupling_size_MHz": 155, "highest_NQR_line_MHz": 33.2}, "Ru": {"Vzz_1e21_V_per_m2": -5.51, "asymmetry": 0.67, "isotope": "101Ru", "quadrupole_coupling_size_MHz": 61.3, "highest_NQR_line_MHz": 17.1}, "Zn": {"Vzz_1e21_V_per_m2": 0.57, "asymmetry": 0.0, "Vzz_axis": "along c", "isotope": "67Zn", "quadrupole_coupling_size_MHz": 1.69, "highest_NQR_line_MHz": 0.506}}}, "ground_state": {"method": "r²SCAN", "program": "dft", "energy_above_hull_meV_per_atom": 96, "magnetic_order": "ferromagnetic"}, "notes_on_the_results": {"notes": ["At Hf and Ru, a coarser mesh of k-points may change the gradient by up to a quarter, or by 0.04 × 10²¹ V/m² where it is small.", "The remaining notes are on the crystal's structure and ground state.", "DFT often gives a metal weak moments that the real one lacks, so this one's may not be real."]}, "run_times": {"this_property": ["r²SCAN single point with electric field gradients, 2 runs (4 atoms, spin-polarised): 51 s (6,400 k-points) and 1.7 min (16,224 k-points) on 16 vCPUs (Intel Xeon)."]}}